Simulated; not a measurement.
{"formula": "Ba3Rh7P2", "space_group": "R-3m", "property": "relaxed structure and formation energy", "method": {"name": "r²SCAN", "program": "dft", "known_error": "On alloys and other crystals with few anions or none in our tests, it missed measured formation enthalpies by 0.05 eV per atom and volumes by 1.5% on average. Its competing phases and elements may have used any of our builds. Put on one zero, their energies agreed within 0.13 meV per atom in nine of ten, but about one magnetic run in fifty ended in another state."}, "notes": ["A learned potential took the relaxation's first steps, and DFT finished it. No distortion of lower symmetry was looked for, except any that an order of spins or orbitals brings, so the crystal may be unstable against one.", "In our tests the cohesive energies of 22 transition metals missed by 0.4 eV per atom on average, and a compound carries its elements' errors in proportion.", "The states at the Fermi level are averaged over about 0.1 eV.", "A label such as Ba1 counts that element's sites, in the structure's order.", "The formation energy is relative to bcc Ba, fcc Rh and black P (measured enthalpies usually start from red P or else from white P, which lies higher).", "Our list of phases has no other structure of this formula, so none was compared."], "structure": {"cell": {"a": 5.84, "c": 23.48}, "sites": [["Ba", "3a", 0, 0, 0], ["Ba", "6c", 0, 0, 0.1439], ["Rh", "3b", 0, 0, 0.5], ["Rh", "18h", 0.1575, 0.8425, 0.3993], ["P", "6c", 0, 0, 0.3278]], "relaxed_in": "r²SCAN", "before_relaxation": {"source": "a guess, made by putting other elements into another crystal's structure, and relaxing or resizing it with learned potentials", "space_group": "R-3m", "cell": {"a": 5.85, "c": 23.183}, "sites": [["Ba", "3a", 0, 0, 0], ["Ba", "6c", 0, 0, 0.1444], ["Rh", "3b", 0, 0, 0.5], ["Rh", "18h", 0.1586, 0.8414, 0.4003], ["P", "6c", 0, 0, 0.3283]]}}, "values": {"formation_energy_eV_per_atom": -0.637, "energy_above_hull_meV_per_atom": 0, "cohesive_energy_eV_per_atom": 4.88, "band_gap_eV": 0.0, "states_at_fermi_level_per_eV_per_atom": 0.61, "unenhanced_sommerfeld_coefficient_mJ_per_K2_per_mol_of_atoms": 1.45, "density_g_per_cm3": 8.58, "volume_Å3_per_atom": 19.26, "magnetic_order": "none", "dimensions_of_bonding": 3, "is_polar": false, "nearest_neighbours_Å": {"Rh–P": 2.28, "Rh–Rh": 2.76, "Ba–Rh": 3.31, "Ba–Ba": 3.38}, "neighbours": {"Ba1": "12 Rh at 3.31 Å, 6 P at 3.37 Å and 2 Ba at 3.38 Å", "Ba2": "4 Ba (1 at 3.38 and 3 at 3.54 Å) and 12 Rh (3 at 3.40, 3 at 3.41 and 6 at 3.45 Å)", "Rh1": "6 Rh at 2.85 Å and 6 Ba at 3.41 Å [icosahedron]", "Rh2": "2 P at 2.28 and 2.31 Å (95° apart), 6 Rh at 2.76 to 3.10 Å and 5 Ba (2 at 3.31, 1 at 3.40 and 2 at 3.45 Å)", "P": "6 Rh (3 at 2.28 and 3 at 2.31 Å) and 3 Ba at 3.37 Å"}, "lowest_mixture_of_other_formulas": [{"formula": "BaRhP", "space_group": "P2_13", "share_of_atoms": 0.5, "formation_energy_eV_per_atom": -1.132, "structure_is_by_analogy": true}, {"formula": "BaRh2", "space_group": "P4_332", "share_of_atoms": 0.25, "formation_energy_eV_per_atom": -0.195, "structure_is_from": "our own calculations"}, {"formula": "Rh", "share_of_atoms": 0.25}], "energy_above_that_mixture_meV_per_atom": -23}, "notes_on_the_results": {"notes": ["The hull is built from a list of measured and predicted phases of these elements, in the same method. Most of those were relaxed by a learned potential and then loosely by DFT, which in a few left the potential's cell as it was. Where a further search of such a phase's structure and magnetic order ended lower and lowers the hull, that result counts.", "Through its 6 P, Ba1 shares edges with 6 Ba. That count leaves out Rh.", "The relaxed crystal is itself among the listed phases, one built by analogy with a form of Ba₃Rh₇B₂.", "No lower state came from starting with parallel or opposed spins."]}, "run_times": {"relaxation_and_ground_state": ["The learned potential PET-MAD, first guess at the structure, which DFT may not use (12 atoms): 7 s on 4 vCPUs (AMD EPYC).", "r²SCAN single point, 7 runs (12 atoms): from 11 s (200 k-points, light settings) to 32 s (196 k-points, spin-polarised, light settings) on 4 vCPUs, summing to 2.4 min.", "r²SCAN single point, 3 runs (24 atoms, spin-polarised, light settings): from 17 s (98 k-points) to 28 s (100 k-points) on 16 vCPUs (AMD EPYC), summing to 73 s.", "r²SCAN relaxation (12 atoms, 196 k-points, 6 steps): 11 s on 16 vCPUs (AMD EPYC).", "r²SCAN single point with band energies (12 atoms, 196 k-points, bands at 151 k-points): 15 s on 16 vCPUs (AMD EPYC).", "Together these used 36 vCPU-minutes."]}}